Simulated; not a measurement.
{"formula": "Y2Ni4CuGe3", "space_group": "P-4m2", "property": "optical response and colour of a metal", "method": {"name": "r²SCAN", "program": "dft", "known_error": "In our tests on 21 metals, its reflectance near 633 nm missed the measured one by 4 percentage points in the median, but by 19 to 28 in copper, TiN and AuAl₂, and in an earlier test by 38 in VN."}, "notes": ["The spectrum is that of independent particles, without local fields or spin–orbit coupling. The free electrons' damping isn't calculated, but taken as 0.1 eV. The transitions between bands are smeared by 0.1 eV, and their lifetimes, which would smooth peaks and dips, are left out.", "A reflectance is a flat surface's at normal incidence, and the colour is that of its mirror reflection in daylight. They and ε are means over polarisations. The film is free-standing and has that mean ε, and the sunlight is AM1.5G. The sphere is far smaller than the wavelength, and a value for a range is a mean over photon energy. The dip is the lowest clear local minimum from 390 to 750 nm, and its place is only rough.", "The lowest plasmon is taken as the first energy at which ε₁ rises through zero with an ε₂ under 2, or under 5 if that zero is sharp. The strongest peak of energy loss can lie far higher. Over 8 eV ε₁ often grazes zero, so the plasmon can be many eV wide, and another zero could have counted. Its energy hasn't been tested against measurement."], "structure": {"cell": {"a": 4.03, "c": 9.563}, "sites": [["Y", "2g", 0, 0.5, 0.2534], ["Ni", "1a", 0, 0, 0], ["Ni", "1b", 0.5, 0.5, 0], ["Ni", "2g", 0, 0.5, 0.6274], ["Cu", "1c", 0.5, 0.5, 0.5], ["Ge", "1d", 0, 0, 0.5], ["Ge", "2g", 0, 0.5, 0.8687]], "relaxed_in": "r²SCAN", "starting_structure": "a calculated one from the Alexandria database"}, "values": {"unscreened_plasma_energy_of_free_electrons_eV": 4.19, "least_unscreened_plasma_energy_over_polarisations_eV": 3.61, "polarisation_of_plasmon_and_onset": "across c", "lowest_plasmon_eV": 16.01, "interband_onset_eV": null, "reflectance_percent": {"450 nm": 40, "550 nm": 56, "633 nm": 57, "650 nm": 57}, "permittivity_at_633_nm": {"ε1": -4.5, "ε2": 17}, "dip_in_reflectance": {"wavelength_nm": 400, "reflectance_percent": 36}, "interband_ε2": {"0.5 eV": 82, "0.75 eV": 38, "1 eV": 27, "1.25 eV": 21, "1.5 eV": 19, "2 eV": 16, "3 eV": 8.1, "5 eV": 7.3}, "plasmonic_quality_−ε1/ε2_at_633_nm": 0.27, "colour_CIELAB": {"L*": 79, "a*": -2, "b*": 15, "C*": 15}, "sunlight_absorbed_by_an_opaque_piece_percent": 41, "daylight_through_a_10_nm_film_percent": 33, "width_of_hyperbolic_range_eV": 0.0, "absorption_of_a_small_sphere_in_water_um2_per_um3": {"400 to 700 nm": 23, "700 to 1350 nm": 6.6}, "mean_interband_ε2_from_800_to_2500_nm": 33}, "ground_state": {"method": "r²SCAN", "program": "dft", "energy_above_hull_meV_per_atom": 6, "magnetic_order": "none"}, "notes_on_the_results": {"notes": ["The free electrons' plasma energy is 4.19 eV (4.5 across c and 3.6 along c). The plasmon is given for light polarised across c, where the crystal conducts best. That polarisation's ε₁ first rises through zero at 2.67 eV, but with an ε₂ of 9.1 that is too damped to count as a plasmon. The lowest zero that is sharp, or has little loss, is the plasmon at 16.01 eV.", "Up to 8 eV, the mean ε₂ of the transitions between bands has a local peak of 9.8 at 3.8 eV. For light polarised across c, the ε₂ of the transitions between bands is already over 1 at 0.3 eV, the lowest energy that is looked at, so no onset is given. A clear window, in which it stays under 1 just above the plasmon, is looked for only where the plasmon lies under 5 eV.", "At 633 nm, depending on the polarisation, it reflects 56% across c and 59% along c, a contrast of 3 points.", "The absorption of a small sphere of it in water has no strong, clear peak between 0.5 and 5 eV, but rises to 56 μm² per μm³ by 5 eV. The sphere's plasmon needs ε₁ near −3.5 and a small ε₂.", "From 3.85 eV to 4.59 eV, ε₁ is negative for one polarisation and positive for another, and that is the widest of several such stretches. But to count as hyperbolic it has to be larger in size than ε₂ in both, and no such range is 0.05 eV wide. Within that stretch it comes nearest at 4.00 eV, where ε is 1.4 + 8.9i across c and −1.2 + 10i along c."]}, "run_times": {"this_property": ["r²SCAN single point with independent-particle optics (10 atoms, 384 k-points, 192-point k-mesh for the optics, 159 bands, k·p interpolation between the k-points): 98 s on 4 vCPUs (AMD EPYC)."]}}